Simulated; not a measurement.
{"formula": "Ti5Al", "space_group": "Cmmm", "property": "orbital make-up of the electronic states", "method": {"name": "r²SCAN, with Löwdin's projections of the states", "program": "our DFT code", "known_error": "In our tests on 61 crystals, our DFT code and VASP agreed within 0.05 eV on a centre and 1 point on a share nine times in ten, but another choice of orbitals often changes a share by 10 to 60% of itself, and typically moves a centre by 0.1 eV, or by 0.3 for an early metal's d and 0.7 for a metal's p."}, "notes": ["Our DFT code projects the states on free atoms' orbitals, made orthogonal by Löwdin's method, and our own script averages over energy, so counts and shares are approximate.", "A shell's centre is the mean energy of the middle 80% of its filled states, over all its element's atoms, and its marks are the means around their 10% and 90% points. Its count includes its share of the bonds, so a formally empty shell has one too.", "Energies are from the Fermi level, and states are counted down to −17 eV. A shell may have gaps between its marks, so its centre is a mean and needn't be a level. Weight in a distant band can pull a mark far out, and the centre too.", "Densities of states are of both spins, and are converged to about 5%, except beside narrow peaks and in dips. Those at the Fermi level are averaged over about 0.1 eV, so beside a steep edge they take in its tail.", "The rest of the states lies in shells that aren't named, such as most elements' outer s, or in no orbital, as between the atoms. Most metals' empty p shells aren't projected on, so their neighbours' counts and shares take in part of that weight."], "caution": "The crystal's structure or ground state is in some doubt; see the notes after the results.", "values": {"filled_shells": {"Ti 3d": {"electrons_per_atom": 2.9, "centre_eV": -1.3, "lower_mark_eV": -2.8, "upper_mark_eV": -0.3}, "Al 3p": {"electrons_per_atom": 2.7, "centre_eV": -2.45, "lower_mark_eV": -4.4, "upper_mark_eV": -0.8}}, "states_at_the_fermi_level_per_eV_per_atom": 0.8, "mean_states_per_eV_per_atom_in_ranges_from_the_fermi_level": {"−1.5 to 0 eV": 1.18, "−0.3 to 0 eV": 0.89, "0 to 0.3 eV": 1.08, "0 to 1.5 eV": 1.25}, "shares_at_the_fermi_level_percent": {"Ti 3d": 89, "Al 3p": 4, "the rest": 8}, "states_at_the_fermi_level_per_eV_per_atom_of_its_element": {"Ti 3d": 0.85, "Al 3p": 0.18}}, "structure": {"cell": {"a": 4.081, "b": 12.287, "c": 4.063}, "sites": [["Ti", "2a", 0, 0, 0], ["Ti", "4i", 0, 0.332, 0], ["Ti", "4j", 0, 0.1669, 0.5], ["Al", "2c", 0.5, 0, 0.5]], "relaxed_in": "r²SCAN", "starting_structure": "a calculated one from the Alexandria database"}, "ground_state": {"method": "r²SCAN", "program": "our DFT code", "energy_above_hull_meV_per_atom": 38, "magnetic_order": "antiferromagnetic"}, "notes_on_the_results": {"notes": ["Within 1.5 eV of the Fermi level the density of states, per eV and atom and averaged over about 0.1 eV, is highest (1.59) at the lower end of that range. Within 1.5 eV of the Fermi level it is lowest (0.79) at −0.05 eV.", "The remaining notes are on the crystal's structure and ground state.", "Only some starts reach its moments, and DFT often gives such a metal moments that the real one lacks, so this one's may not be real."]}, "run_times": {"this_property": ["Our DFT code, r²SCAN single point with density of states (12 atoms, 10×10×10 k-mesh, 18×18×18 k-mesh for the density of states, spin-polarised): 88 s on 16 vCPUs (AMD EPYC)."]}}